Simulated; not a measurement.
{"formula": "LaScO3", "space_group": "R-3c", "property": "electronic permittivity and Born charges", "method": {"name": "HSE06 perturbation theory, with the ions held, on the structure from r²SCAN", "program": "dft", "known_error": "In our tests of HSE06 on 19 crystals without moments, the electronic permittivity was typically 2% from the measured one, and at worst 35% too low."}, "notes": ["The indices and the reflectance, at normal incidence, hold well below the gap and above the vibrations, and the polarisability is by Clausius and Mossotti's relation. A single permittivity is a mean over directions, and the single index and the reflectance follow from the mean electronic permittivity. The principal indices are listed lowest first, and the birefringence is their spread.", "Tensors have x along a and y in the plane of a and b, and a Born tensor is that of the atom at its site's listed position, with a row for each direction of the field.", "The remaining notes are on the crystal's structure and ground state.", "The gap in r²SCAN is typically 20 to 30% too narrow, by our tests."], "caution": "Some of these results are doubtful; see the notes after them.", "structure": {"cell": {"a": 5.765, "c": 13.853}, "sites": [["La", "6a", 0, 0, 0.25], ["Sc", "6b", 0, 0, 0], ["O", "18e", 0.41, 0, 0.25]], "relaxed_in": "r²SCAN", "starting_structure": "a calculated one from the Open Quantum Materials Database"}, "values": {"electronic_permittivity": 4.35, "refractive_index": 2.08, "principal_refractive_indices": [2.028, 2.113, 2.113], "birefringence": 0.085, "reflectance_below_the_gap": 0.124, "electronic_polarisability_Å3_per_formula_unit": 8.37, "electronic_permittivity_tensor": [[4.46, 0, 0], [0, 4.46, 0], [0, 0, 4.11]], "born_charges_e": [{"site": "La", "mean": 4.13, "tensor": [[4.41, 0, 0], [0, 4.41, 0], [0, 0, 3.56]]}, {"site": "Sc", "mean": 3.91, "tensor": [[4.03, 0.15, 0], [-0.15, 4.03, 0], [0, 0, 3.66]]}, {"site": "O", "mean": -2.68, "tensor": [[-2.77, 0, 0], [0, -2.86, -0.51], [0, -0.51, -2.41]]}]}, "measured": ["Measured on LaScO3 (Pnma): refractive index 2.15 (film, ellipsometry at 400 nm)."], "ground_state": {"method": "r²SCAN", "program": "dft", "energy_above_hull_meV_per_atom": 22, "magnetic_order": "none"}, "notes_on_the_results": {"notes": ["The structure's stability wasn't tested in HSE06. In r²SCAN a vibration at Γ is imaginary, at 42i cm⁻¹.", "The remaining notes are on the crystal's structure and ground state.", "The crystal lies 22 meV per atom above another structure of this formula, a measured one (COD 1532823) in space group Pnma."]}, "run_times": {"this_property": ["HSE06 single point (10 atoms, 3×3×3 k-mesh): 16 s on 16 vCPUs (Intel Xeon).", "HSE06 DFPT permittivity and Born charges with their ground state (10 atoms, 3×3×3 k-mesh, further k-points of its own for the field's response): 22 s on 16 vCPUs (AMD EPYC).", "Together these used 10 vCPU-minutes."]}}